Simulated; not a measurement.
{"property": "XPS core-level shifts at a defect", "host": "germanium", "formula": "Ge", "space_group": "Fd-3m", "defect": "Sb on a site of Ge next to an interstitial O", "symbol": "Sb_Ge–O_i(+1)", "charge": 1, "series": ["Core-level shifts of Sb in germanium", "Core-level shifts of O in germanium", "Core-level shifts of the host's atoms around a guest on a site of Ge next to an interstitial O in germanium"], "method": "Every value is calculated by DFT, and not measured, in the plane-wave PAW program VASP 6.6.1. The cell has 216 sites, on the measured lattice (at 298 K, doi:10.1107/S0021889875010965), with one mean-value k-point, a cutoff of 410 eV, a finer grid for the density than usual and the PAW files Ge_GW, O and Sb_d_GW. The Ge that gets a hole has Ge_d_GW instead, whose d shell is in the valence, both with the hole and without, but not in the relaxation or the table of atoms. The start is the lowest state of this charge in an earlier search of many sites, shapes and spins, in r²SCAN and HSE06. Its relaxation is in the meta-GGA r²SCAN, as a closed shell. That state's bonds, charges and core levels are used to choose at most three atoms, within 5.5 Å of the defect. On that structure, r²SCAN, the screened hybrid HSE06 and the GGA PBEsol give each one's binding energy as the difference of two total energies (ΔSCF), without and with a whole core hole. Its electron leaves the cell, the valence electrons relax, and the atoms and the other core electrons are held. The hole has no spin, and there is no spin–orbit coupling. Such an energy holds a constant of the PAW file, so only its shift is given, from a reference in the same supercell. Our own code aligns each cell with the perfect one by its far atoms' core levels, and takes out the potential of a charged defect's images, as Kumagai and Oba's point charges (Phys. Rev. B 89, 195205) in the crystal's calculated static permittivity. Bader charges are from critic2, with the smooth valence density summed in the whole density's basins, so they can differ from all-electron ones. The warm-ups start from neutral atoms' density, which in a charged cell draws a harmless warning from VASP's mixer (BRMIX).", "definitions": "A positive shift is to a higher binding energy. It's that between two peaks of one sample, with one Fermi level, in the limit of few defects. A defect that moves the Fermi level also moves all the peaks together, which isn't counted. A charged defect's own potential is counted, with no screening by free carriers or by a nearby defect of the other sign. The initial-state part is from the Kohn–Sham core level in the ground state, and the screening part is the rest, which is negative where the electrons screen the hole better than at the reference. The final state is the one that an SCF with a closed shell reached, and there are no satellites, widths or intensities. Few atoms lie beside a dilute defect, so a shift doesn't show that its peak could be seen. A small v is a vacancy.", "lab_check": "This method missed its lab check, whose mark was a mean miss of 25%. On 36 shifts of a host's atom with one or two known bonds changed, r²SCAN's mean miss was 0.63 eV, or 56% of the measured shifts' mean size (59% in HSE06 and 52% in PBEsol). Of the 34 that were measured at 0.3 eV or more, it gave 33 the right sign and 1 almost no shift, but it gave the smaller shift of Si–H in silicon the wrong sign. All are lines of O, C, Si, Ge or As, so no metal's line was checked, and none was measured at a lone defect in a bulk crystal. They are of the same bond at a surface, at an interface or in a film, where its strain, screening and charge differ. Our shift was too large in 13 of the 14 where our defect was charged (mostly O–H), and too small in 15 of the 22 where it was neutral. On 6 shifts between two forms of a guest, mostly in heavily doped or implanted samples, r²SCAN's mean miss was 2.55 eV (89%), with every sign right. Most of that miss is from two shifts in SiO₂ between forms of opposite charge, which it made about 2.5 times too large.", "known_error": "In our tests in r²SCAN, a cell about twice as large moved 35 shifts at 16 charged defects by a mean 0.02 eV (1.5% of their mean size) and at most 0.08, and 12 shifts at 6 neutral ones by a mean 0.04 eV (6%) and at most 0.15, at a deep defect in silicon. A cutoff of 600 eV with harder PAW files for the light elements moved 20 shifts by a mean 0.01 eV (0.7%). Like atoms' core levels in the perfect cells differ by up to 0.04 eV, and mostly by under 0.01, so a shift of under 0.1 eV means little. Searching 61 defects again, with three times the random moves, found a lower state at 7 of their 183 stable charges (4%).", "notes": ["With one k-point, atoms that should be alike beside a deep defect in silicon can differ in their places and shifts, and the most shifted of them is the one given. This host's narrow gap probably gives it the same error."], "lines": [{"line": "Sb 3d", "atom": "Sb1", "which": "the defect's own Sb", "neighbours_in_r²SCAN": "4 Ge at 2.58 to 2.63 Å and 1 O at 2.89 Å", "Bader_charge_in_r²SCAN_e": 0.04, "against": "the line of Sb_Ge(+1) in the same crystal", "shift_eV": {"r²SCAN": -0.14, "HSE06": -0.14, "PBEsol": -0.13}, "agreement_between_methods": "The three methods agree on the sign. They span 0.01 eV, or 7% of their mean size.", "parts_in_r²SCAN_eV": {"initial_state": -0.14, "screening": 0.0}, "alignment_and_images_included_in_r²SCAN_eV": 0.01, "reference_sites_in_r²SCAN": [{"neighbours": "4 Ge at 2.62 to 2.63 Å", "Bader_charge_e": -0.01}]}, {"line": "O 1s", "atom": "O2", "which": "the defect's own O", "neighbours_in_r²SCAN": "2 Ge at 1.79 to 1.80 Å", "Bader_charge_in_r²SCAN_e": -1.22, "against": "the line of O_i(0) in the same crystal", "shift_eV": {"r²SCAN": 0.32, "HSE06": 0.33, "PBEsol": 0.29}, "agreement_between_methods": "The three methods agree on the sign. They span 0.04 eV, or 13% of their mean size.", "parts_in_r²SCAN_eV": {"initial_state": 0.34, "screening": -0.02}, "alignment_and_images_included_in_r²SCAN_eV": 0.17, "reference_sites_in_r²SCAN": [{"neighbours": "2 Ge at 1.79 Å", "Bader_charge_e": -1.22}]}, {"line": "Ge 2p", "atom": "Ge3", "which": "the Ge whose bonds the defect changes most, or one of several such, which is on or near a site of its own, 1.8 Å from the nearest part of the defect", "neighbours_in_r²SCAN": "1 O at 1.79 Å, 2 Ge at 2.41 to 2.42 Å and 1 Sb at 2.60 Å", "Bader_charge_in_r²SCAN_e": 0.58, "against": "the line of Ge in the perfect crystal", "shift_eV": {"r²SCAN": 0.66, "HSE06": 0.68, "PBEsol": 0.59}, "agreement_between_methods": "The three methods agree on the sign. They span 0.09 eV, or 14% of their mean size.", "parts_in_r²SCAN_eV": {"initial_state": 0.44, "screening": 0.22}, "alignment_and_images_included_in_r²SCAN_eV": 0.19, "reference_sites_in_r²SCAN": [{"neighbours": "4 Ge at 2.45 Å", "Bader_charge_e": 0.0}]}], "structure_in_r²SCAN": {"shape": "One Sb lies on a 4-fold site of Ge, with 4 Ge at 2.58 to 2.63 Å and 1 O at 2.89 Å. One O lies between the sites, with 2 Ge at 1.79 to 1.80 Å. Those two atoms are 2.89 Å apart. Of the host's other atoms, these have drawn apart: Ge–Ge from 2.45 to 3.33 Å.", "largest_force_eV_per_Å": 0.02, "triplet_above_the_closed_shell_at_this_structure_and_k_point_eV": 0.73, "references": {"O_i(0)": "One O lies between the sites, with 2 Ge at 1.79 Å. Of the host's other atoms, these have drawn apart: Ge–Ge from 2.45 to 3.36 Å.", "Sb_Ge(+1)": "One Sb lies on a 4-fold site of Ge, with 4 Ge at 2.62 to 2.63 Å."}, "primitive_cell_Å": ["0.0000 2.8289 -2.8289", "-2.8285 -2.8288 0.0000", "0.0000 2.8289 2.8289"], "supercell_matrix": [[3, 6, 3], [3, 0, 3], [3, 0, -3]], "nearest_image_Å": 17}, "run_times": ["r²SCAN relaxation in VASP, with core levels and a triplet's single point, 2 runs (216 to 217 atoms): 1,957 to 6,106 s each on 16 vCPUs (AMD EPYC, Intel Xeon).", "r²SCAN relaxation of the perfect cell in VASP, with core levels (216 atoms): 403 s on 16 vCPUs (AMD EPYC).", "r²SCAN relaxation in VASP, with no result: 1,777 s on 16 vCPUs (Intel Xeon).", "r²SCAN relaxation in VASP, with core levels and a triplet's single point (217 atoms): 1,812 s on 32 vCPUs (AMD EPYC).", "r²SCAN single point in VASP, and its Bader charges in critic2, 4 runs (216 to 217 atoms): 751 to 1,459 s each on 16 vCPUs (AMD EPYC, Intel Xeon).", "r²SCAN single points without a core hole and with each, in VASP, from a semilocal warm-up, 5 runs (216 to 217 atoms): 804 to 3,390 s each on 16 vCPUs (AMD EPYC, Intel Xeon).", "HSE06 single point without a core hole, in VASP, from a semilocal warm-up, 6 runs (216 to 217 atoms): 1,335 to 4,014 s each on 16 vCPUs (AMD EPYC, Intel Xeon).", "HSE06 single point with a core hole, in VASP, from a semilocal warm-up, 6 runs (216 to 217 atoms): 1,995 to 3,963 s each on 16 vCPUs (AMD EPYC, Intel Xeon).", "PBEsol single points without a core hole and with each, in VASP, from a semilocal warm-up, 5 runs (216 to 217 atoms): 379 to 988 s each on 16 vCPUs (AMD EPYC, Intel Xeon).", "PBEsol single point without a core hole, in VASP, from a semilocal warm-up (216 atoms): 180 s on 16 vCPUs (AMD EPYC)."]}